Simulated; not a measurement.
{"formula": "C16H19BrO3S", "space_group": "P-1", "property": "effective masses", "method": {"name": "r²SCAN+rVV10 without spin–orbit coupling or phonons, as the bare bands' conductivity masses, averaged over each edge's carriers at 300 K", "program": "The DFT code and BoltzTraP2 26.3.1"}, "notes": ["A carrier's mass is the harmonic mean over directions.", "The distance to the next band is the least at one k-point, among the states within 0.1 eV of the edge.", "Values are capped at 50 mₑ. A heavier mass is only rough, and the interpolation's noise can make it far too light.", "Coordinates of k are in the reciprocal axes of the conventional cell.", "The remaining notes are on the crystal's structure and ground state.", "In a crystal of molecules, the gap in r²SCAN+rVV10 was typically 35 to 45% narrower than by G₀W₀ in our tests."], "values": {"electron_mass_mₑ": 3.2, "electron_masses_by_direction_mₑ": {"at 26° from [110]": 1.5, "at 12° from [1−10]": 3.9, "normal to the ab plane": "over 50"}, "electron_density_of_states_mass_mₑ": 3.4, "effective_density_of_conduction_states_at_300_K_per_cm3": 1.6e+20, "conduction_bottom_at": "zone-boundary point k = (0, 0, 0.5)", "distance_to_the_next_conduction_band_eV": 0.16, "hole_mass_mₑ": 3.5, "hole_masses_by_direction_mₑ": {"along b": 1.2, "along a": 32, "normal to the ab plane": "over 50"}, "hole_density_of_states_mass_mₑ": 5.4, "effective_density_of_valence_states_at_300_K_per_cm3": 3.1e+20, "valence_top_at": "zone-boundary point k = (0, 0, 0.5)", "distance_to_the_next_valence_band_eV": 0.21}, "structure": {"cell": {"a": 6.569, "b": 8.335, "c": 13.875, "alpha": 101.57, "beta": 99.31, "gamma": 91.2}, "sites": [["C", "2i", 0.0311, 0.2128, 0.4172], ["C", "2i", 0.0537, 0.3607, 0.8019], ["C", "2i", 0.0701, 0.2542, 0.1089], ["C", "2i", 0.0847, 0.0339, 0.3868], ["C", "2i", 0.0915, 0.7555, 0.0895], ["C", "2i", 0.0981, 0.3255, 0.9567], ["C", "2i", 0.1167, 0.7308, 0.1906], ["C", "2i", 0.1211, 0.4276, 0.7211], ["C", "2i", 0.1201, 0.8268, 0.9358], ["C", "2i", 0.1875, 0.3329, 0.0552], ["C", "2i", 0.2061, 0.8349, 0.0347], ["C", "2i", 0.2222, 0.3218, 0.4702], ["C", "2i", 0.2557, 0.0225, 0.3237], ["C", "2i", 0.3944, 0.4162, 0.0987], ["C", "2i", 0.3931, 0.307, 0.407], ["C", "2i", 0.4488, 0.1287, 0.3778], ["H", "2i", 0.0013, 0.4051, 0.6553], ["H", "2i", 0.0377, 0.7442, 0.6498], ["H", "2i", 0.0526, 0.042, 0.6538], ["H", "2i", 0.0869, 0.7792, 0.5349], ["H", "2i", 0.1284, 0.2577, 0.1869], ["H", "2i", 0.1405, 0.9861, 0.4537], ["H", "2i", 0.1578, 0.5594, 0.7465], ["H", "2i", 0.1812, 0.4497, 0.4889], ["H", "2i", 0.1999, 0.0584, 0.2526], ["H", "2i", 0.2625, 0.371, 0.7031], ["H", "2i", 0.2818, 0.2856, 0.5406], ["H", "2i", 0.3539, 0.8987, 0.0673], ["H", "2i", 0.3438, 0.356, 0.3397], ["H", "2i", 0.4037, 0.5411, 0.0864], ["H", "2i", 0.4298, 0.421, 0.1788], ["H", "2i", 0.4326, 0.8817, 0.6695], ["H", "2i", 0.4689, 0.6194, 0.552], ["H", "2i", 0.5151, 0.351, 0.0639], ["H", "2i", 0.4879, 0.9144, 0.5544], ["O", "2i", 0.1846, 0.3953, 0.8907], ["O", "2i", 0.3298, 0.7299, 0.3667], ["O", "2i", 0.5034, 0.8184, 0.2379], ["S", "2i", 0.3216, 0.8139, 0.2845], ["Br", "2i", 0.2666, 0.9339, 0.8565]], "relaxed_in": "r²SCAN+rVV10", "starting_structure": "a measured one from the Crystallography Open Database"}, "ground_state": {"method": "r²SCAN+rVV10", "program": "dft", "energy_above_hull_meV_per_atom": 164, "magnetic_order": "none"}, "notes_on_the_results": {"notes": ["Electrons, whose edge lies at the zone-boundary point k = (0, 0, 0.5): 1.47 mₑ at 26° from [110], 3.92 at 12° from [1−10] and 190 normal to the ab plane, with a harmonic mean of 3.20. Their density-of-states mass, with all bands and valleys, is 3.41 mₑ. At the edge's own wavevector, the next band lies 0.39 eV higher. Among the states within 0.1 eV of the edge, that vertical distance falls to about 0.16 eV.", "Holes, whose edge lies at the zone-boundary point k = (0, 0, 0.5): 1.21 mₑ along b, 31.6 along a and 3600 normal to the ab plane, with a harmonic mean of 3.50. Their density-of-states mass, with all bands and valleys, is 5.38 mₑ. At the edge's own wavevector, the next band lies 0.39 eV lower. Among the states within 0.1 eV of the edge, that vertical distance falls to about 0.21 eV."], "on_the_method": {"known_error": "We have no test on crystals of molecules or on bands as narrow as its electrons' and holes', whose masses depend strongly on the functional, and whose real carriers often hop as small polarons."}}, "run_times": {"this_property": ["r²SCAN+rVV10 single point with band energies, 5 runs (80 atoms, 18 k-points): from 26 s (bands at 46 k-points) to 78 s (bands at 320 k-points) on 16 vCPUs, summing to 4.3 min.", "BoltzTraP2, band interpolation and Boltzmann transport (80 atoms, 5 bands, 341 irreducible k-points): 4 s on 4 vCPUs (AMD EPYC).", "Together these used 70 vCPU-minutes."]}}